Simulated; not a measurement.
{"formula": "Sr2HgI4", "space_group": "R-3m", "property": "Bader charges", "method": {"name": "r²SCAN+rVV10, with Bader's analysis of the density", "program": "our DFT code", "known_error": "In our tests on over 100 crystals, our DFT code's and VASP's mean charges of an element differed by 0.01 e in the median, and by about 0.3 e at most, in perchlorates, where our DFT code's match a calculation with all the electrons."}, "notes": ["A Bader charge is not an oxidation state: in a salt it's usually smaller, and in an alloy it also counts how the atoms share the space.", "Our own script averages the atoms' charges, and gives any maximum of the density on a bond between two like atoms of a non-metal or metalloid to those atoms.", "The values leave out spin–orbit coupling.", "The remaining notes are on the crystal's structure and ground state.", "The gap of a halide in r²SCAN+rVV10 is typically 25 to 35% too narrow, by our tests.", "With spin–orbit coupling a gap in r²SCAN+rVV10 is usually too narrow, so it needn't be nearer the real one than the gap without."], "structure": {"cell": {"a": 4.718, "c": 49.062}, "sites": [["Sr", "6c", 0, 0, 0.4286], ["Hg", "3a", 0, 0, 0], ["I", "6c", 0, 0, 0.1324], ["I", "6c", 0, 0, 0.2752]], "relaxed_in": "r²SCAN+rVV10", "starting_structure": "a calculated one from the Alexandria database"}, "values": {"mean_charges_e": {"Sr": 1.54, "Hg": -0.02, "I": -0.76}, "mean_basin_volumes_Å3": {"Sr": 20.4, "Hg": 49.4, "I": 55.2}}, "ground_state": {"method": "r²SCAN+rVV10", "program": "our DFT code", "energy_above_hull_meV_per_atom": 76, "magnetic_order": "none"}, "run_times": {"this_property": ["Our DFT code, r²SCAN+rVV10 single point with Bader charges (7 atoms, 128 k-points): 30 s on 4 vCPUs (Intel Xeon)."]}}